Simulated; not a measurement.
{"formula": "V4Mo2O13", "space_group": "P1", "property": "Bader charges", "method": {"name": "r²SCAN+U (U = 1 eV on V and 2.7 eV on Mo), with Bader's analysis of the density", "program": "our DFT code", "known_error": "In our tests on over 100 crystals, our DFT code's and VASP's mean charges of an element differed by 0.01 e in the median, and by about 0.3 e at most, in perchlorates, where our DFT code's match a calculation with all the electrons."}, "notes": ["Sites are numbered by element in the order of the structure's list, and are given only where an element's atoms differ by 0.05 e or more.", "A Bader charge is not an oxidation state: in a salt it's usually smaller, and in an alloy it also counts how the atoms share the space.", "Our own script averages the atoms' charges, and gives any maximum of the density on a bond between two like atoms of a non-metal or metalloid to those atoms.", "The remaining notes are on the crystal's structure and ground state.", "In our tests on oxides, the gap in r²SCAN with a U missed measured ones by 0.5 eV on average, and was about as often too wide as too narrow.", "r²SCAN+U can choose the wrong magnetic order, or give one to a crystal that really has none."], "caution": "The crystal's structure or ground state is in some doubt; see the notes after the results.", "values": {"mean_charges_e": {"V": 2.08, "Mo": 2.78, "O": -1.07}, "charges_of_unlike_sites_e": {"V1": 1.98, "V2": 2.14, "V3": 2.16, "V4": 2.03, "O1": -1.1, "O2": -0.97, "O3": -1.14, "O4": -1.13, "O5": -1.13, "O6": -0.98, "O7": -1.09, "O8": -0.97, "O9": -0.99, "O10": -1.1, "O11": -1.01, "O12": -1.22, "O13": -1.03}, "mean_basin_volumes_Å3": {"V": 7.9, "Mo": 10.7, "O": 14.1}}, "structure": {"cell": {"a": 5.064, "b": 5.226, "c": 9.137, "alpha": 99.43, "beta": 89.63, "gamma": 98.81}, "sites": [["V", "1a", 0, 0, 0], ["V", "1a", 0.1394, 0.7737, 0.6768], ["V", "1a", 0.5086, 0.2395, 0.2517], ["V", "1a", 0.7331, 0.1103, 0.6195], ["Mo", "1a", 0.0408, 0.718, 0.3205], ["Mo", "1a", 0.4609, 0.5124, 0.9103], ["O", "1a", 0.0115, 0.912, 0.5005], ["O", "1a", 0.2089, 0.4558, 0.3297], ["O", "1a", 0.2061, 0.9255, 0.1949], ["O", "1a", 0.2867, 0.321, 0.0391], ["O", "1a", 0.2827, 0.778, 0.8833], ["O", "1a", 0.4775, 0.3031, 0.7445], ["O", "1a", 0.4722, 0.8203, 0.6048], ["O", "1a", 0.602, 0.1795, 0.4139], ["O", "1a", 0.7123, 0.597, 0.2584], ["O", "1a", 0.7369, 0.122, 0.1122], ["O", "1a", 0.7894, 0.6347, 0.9693], ["O", "1a", 0.9353, 0.0217, 0.7832], ["O", "1a", 0.9712, 0.4698, 0.6383]], "relaxed_in": "r²SCAN+U (U = 1 eV on V and 2.7 eV on Mo)", "starting_structure": "a calculated one from the Open Quantum Materials Database"}, "ground_state": {"method": "r²SCAN+U", "program": "our DFT code", "energy_above_hull_meV_per_atom": 101, "magnetic_order": "ferromagnetic", "kind_of_order_is_decided_in_this_method": false}, "notes_on_the_results": {"notes": ["The remaining notes are on the crystal's structure and ground state.", "The magnetic order is undecided, since the lowest states are too close to rank with confidence.", "The gap depends on the order: in r²SCAN+U and on the same k-points, another state, with opposed spins and no net moment, has a gap that is 0.16 eV wider."]}, "run_times": {"this_property": ["Our DFT code, r²SCAN+U single point with Bader charges (19 atoms, 192 k-points, spin-polarised): 2.0 min on 16 vCPUs (AMD EPYC)."]}}